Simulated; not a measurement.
{"formula": "Ca5BC4Cl3", "space_group": "Cmcm", "property": "electric field gradients and quadrupole couplings", "method": {"name": "r²SCAN", "program": "dft", "known_error": "In our tests on 74 crystals, 83 quadrupole couplings of various elements lay typically 10% from the measured ones, and within 25% four times in five, though small ones can be far off."}, "notes": ["The gradients are for atoms at rest. Vzz is the tensor's principal value of largest size. A coupling is the size of eQVzz/h, for the isotope's tabulated quadrupole moment Q (Stone, IAEA, INDC(NDS)-0833, 2021). A site's number counts its element's sites in the structure's order."], "caution": "Some of these results are doubtful; see the notes after them.", "values": {"sites": {"Ca1": {"Vzz_1e21_V_per_m2": -2.29, "asymmetry": 0.52, "isotope": "43Ca", "quadrupole_coupling_size_MHz": 2.26, "highest_NQR_line_MHz": 0.471}, "Ca2": {"Vzz_1e21_V_per_m2": -2.29, "asymmetry": 0.6, "isotope": "43Ca", "quadrupole_coupling_size_MHz": 2.26, "highest_NQR_line_MHz": 0.466}, "Ca3": {"Vzz_1e21_V_per_m2": -2.69, "asymmetry": 0.88, "isotope": "43Ca", "quadrupole_coupling_size_MHz": 2.65, "highest_NQR_line_MHz": 0.52}, "B": {"Vzz_1e21_V_per_m2": -3.33, "asymmetry": 0.04, "isotope": "11B", "quadrupole_coupling_size_MHz": 3.27, "highest_NQR_line_MHz": 1.63}, "C1": {"Vzz_1e21_V_per_m2": -6.71, "asymmetry": 0.01}, "C2": {"Vzz_1e21_V_per_m2": -2.28, "asymmetry": 0.1}, "Cl1": {"Vzz_1e21_V_per_m2": 2.15, "asymmetry": 0.18, "Vzz_axis": "along b", "isotope": "35Cl", "quadrupole_coupling_size_MHz": 4.24, "highest_NQR_line_MHz": 2.13}, "Cl2": {"Vzz_1e21_V_per_m2": -1.23, "asymmetry": 0.91, "Vzz_axis": "along c", "isotope": "35Cl", "quadrupole_coupling_size_MHz": 2.42, "highest_NQR_line_MHz": 1.37}}}, "structure": {"cell": {"a": 3.855, "b": 13.923, "c": 18.658}, "sites": [["Ca", "4c", 0, 0.1575, 0.25], ["Ca", "8f", 0, 0.0532, 0.6406], ["Ca", "8f", 0, 0.3602, 0.5639], ["B", "4c", 0, 0.5358, 0.25], ["C", "8f", 0, 0.0409, 0.0135], ["C", "8f", 0, 0.448, 0.6736], ["Cl", "4c", 0, 0.8085, 0.25], ["Cl", "8f", 0, 0.2886, 0.0855]], "relaxed_in": "r²SCAN", "starting_structure": "a calculated one from the Materials Project"}, "ground_state": {"method": "r²SCAN", "program": "dft", "energy_above_hull_meV_per_atom": 22, "magnetic_order": "none"}, "notes_on_the_results": {"notes": ["By Löwdin's projections, Cl1's p orbital along the axis of Vzz holds 1.81 electrons, and the two across it 1.86 each on average; Cl2's p orbital along the axis of Vzz holds 1.86 electrons, and the two across it 1.84 each on average. These counts move charge from anions to cations, so they compare only between sites with like neighbours, and to about 0.03 electron. In our tests an imbalance of under 0.2 electron followed the gradient poorly.", "Where the asymmetry is near 1, Vzz's sign and axis say little.", "The remaining notes are on the crystal's structure and ground state.", "At its size, the gap in r²SCAN is typically 20 to 40% too narrow, by our tests, and can be under half the real one."]}, "run_times": {"this_property": ["r²SCAN single point with electric field gradients (26 atoms, 96 k-points): 14 s on 16 vCPUs (Intel Xeon).", "r²SCAN single point (26 atoms, 96 k-points): 25 s on 16 vCPUs (Intel Xeon).", "Together these used 10 vCPU-minutes."]}}